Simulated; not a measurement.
{"subject": "Segregation of Si in place of Al to the (112)[1-10] symmetric tilt boundary of CuAl2 (θ phase)", "series": ["Guests in place of Al at the (112)[1-10] symmetric tilt boundary of CuAl2 (θ phase), in which the guest changes", "Si in place of Al at the grain boundaries of CuAl2 (θ phase), in which the boundary changes"], "method": "Plane-wave PAW r²SCAN, at a cutoff of 450 eV, with no spin–orbit coupling, zero-point energy or entropy. The periodic cell has 138 sites and one guest for every 0.83 nm² of the boundary, 9.8 Å from its images. Its size is fixed, and its second boundary, whose atoms are held, is 12.1 Å away. The learned potential PET-MAD proposed forms at the boundary from 124 starts. r²SCAN relaxed 16 of those forms, mostly the likeliest to be lowest. The perfect crystal, in a cell of 96 sites, was searched likewise. Throughout, the perfect crystal included, the guest replaces one Al atom. It may prefer another sort of site, which isn't compared here. A guest beside a vacancy wasn't tried, and a large one may lie lower there. Relaxations ran to 0.015 eV/Å, looser than the program's default, on 6 k-points with a Gaussian smearing of 0.25 eV. Each energy is a single point on 31 k-points, at a smearing of 0.15 eV, with a search for lower electronic states, extrapolated to no smearing. In those the program solves a few k-points and interpolates to the rest, which isn't its default, and the search's trials take a coarser mesh. The other cells' meshes are about as dense. The other methods are such single points on r²SCAN's lowest structures, scaled to their own volume of CuAl2: PBEsol (360 eV, lengths × 1.0011) and RPBE (360 eV, lengths × 1.0199). Neighbours are an element's atoms up to 1.25 times as far as its nearest. A Bader charge is left out where the program warned that the basins are ill-defined. A segregation energy is a form's energy less that of the guest's lowest form in the perfect crystal, so a negative one means that the boundary binds it. Whether the guest would dissolve or precipitate isn't tested.", "known_errors": "In our tests on 6 cases in conducting compounds, twice the area moved the lowest segregation energy by 0.03 eV on average (3% of the mean size, and at most 0.05 eV), and the change in the work of separation by 0.02 eV on average (2% of the mean size, and at most 0.03 eV). Harder searches on other potentials found a form over 0.05 eV lower, in the bulk or at the boundary, in 1 of 20 random cases, and on the faces in 1 of 20. The wider cells were of NiAl, RuAl and TiN, the searches were in those, ZrN and TaN, and neither had a silicide or an antisite.", "lab_check": "Too few measurements could be compared to pass or fail our segregation energies in conducting compounds. Against the only one, a loosely measured free energy in NiAl, r²SCAN bound the guest too strongly, by 438% of the measured size.", "clean_boundary": {"method": "r²SCAN", "crystal": "θ phase", "disorientation_deg": 59.03, "energy_J_m2": 0.232, "excess_volume_A": 0.06, "work_of_separation_J_m2": 2.27, "roomiest_hole_radius_A": 2.33, "roomiest_hole_radius_in_the_bulk_A": 1.85, "repeat_in_coincidence_cells": 2, "found_by": "A search of 14,672 trials on interatomic potentials, ranked by the learned PET-MAD, varied the grains' slide, the boundary's number of atoms and its repeat, at the crystal's composition. r²SCAN relaxed the lowest candidates, and this is the lowest of those that ended soundly, or the simplest that ties with it."}, "in_the_perfect_crystal": [{"form": "in place of Al", "r²SCAN": {"site_without_the_guest": {"neighbours": "4 Cu at a mean 2.56 Å and 11 Al at a mean 3.04 Å", "Voronoi_volume_A3": 15.6}, "guest_to_neighbours_A": {"Cu": [2.51, 2.51, 2.51, 2.52], "Al": [2.57, 2.82, 2.82, 3.11, 3.11, 3.11, 3.11, 3.21]}, "guest_Voronoi_volume_A3": 15.1, "largest_move_of_the_host_A": 0.14, "guest_Bader_charge_e": -0.69}}], "at_the_boundary": [{"form": "in place of Al, 0.2 Å from the plane", "such_places_per_nm2": 1.21, "r²SCAN": {"site_without_the_guest": {"neighbours": "3 Cu at a mean 2.46 Å and 9 Al at a mean 2.89 Å", "Voronoi_volume_A3": 14.9}, "guest_to_neighbours_A": {"Cu": [2.36, 2.39, 2.46], "Al": [2.55, 2.58, 2.82, 2.95, 2.95, 3.05, 3.05, 3.1, 3.18]}, "guest_Voronoi_volume_A3": 14.5, "largest_move_of_the_host_A": 0.18, "segregation_energy_eV": -0.07}}, {"form": "in place of Al, 0.2 Å from the plane", "such_places_per_nm2": 1.21, "r²SCAN": {"site_without_the_guest": {"neighbours": "5 Cu at a mean 2.62 Å and 6 Al at a mean 2.83 Å", "Voronoi_volume_A3": 15.3}, "guest_to_neighbours_A": {"Cu": [2.38, 2.47, 2.52, 2.68, 2.79], "Al": [2.53, 2.58, 2.64, 2.88, 3.07]}, "guest_Voronoi_volume_A3": 14.7, "largest_move_of_the_host_A": 0.11, "guest_Bader_charge_e": -1.14, "segregation_energy_eV": 0.0}}, {"form": "in place of Al, 0.2 Å from the plane", "such_places_per_nm2": 1.21, "r²SCAN": {"site_without_the_guest": {"neighbours": "3 Cu at a mean 2.48 Å and 9 Al at a mean 2.89 Å", "Voronoi_volume_A3": 14.9}, "guest_to_neighbours_A": {"Cu": [2.4, 2.41, 2.42], "Al": [2.6, 2.7, 2.79, 2.8, 2.87, 2.9, 2.93, 3.18, 3.23]}, "guest_Voronoi_volume_A3": 14.4, "largest_move_of_the_host_A": 0.16, "guest_Bader_charge_e": -1.08, "segregation_energy_eV": 0.01}}, {"form": "in place of Al, 1.9 Å from the plane", "such_places_per_nm2": 1.21, "r²SCAN": {"site_without_the_guest": {"neighbours": "4 Cu at a mean 2.54 Å and 8 Al at a mean 2.93 Å", "Voronoi_volume_A3": 15.3}, "guest_to_neighbours_A": {"Cu": [2.4, 2.41, 2.5, 2.66], "Al": [2.56, 2.62, 2.71, 2.87, 2.91, 3.18]}, "guest_Voronoi_volume_A3": 14.7, "largest_move_of_the_host_A": 0.19, "guest_Bader_charge_e": -1.06, "segregation_energy_eV": 0.03}}, {"form": "in place of Al, 1.3 Å from the plane", "such_places_per_nm2": 1.21, "r²SCAN": {"site_without_the_guest": {"neighbours": "4 Cu at a mean 2.68 Å and 9 Al at a mean 2.99 Å", "Voronoi_volume_A3": 16.2}, "guest_off_that_site_A": 0.52, "guest_to_neighbours_A": {"Cu": [2.42, 2.43, 2.5], "Al": [2.65, 2.65, 2.68, 2.7, 2.87, 3.09, 3.26, 3.28]}, "guest_Voronoi_volume_A3": 15.0, "largest_move_of_the_host_A": 0.45, "guest_Bader_charge_e": -1.22, "segregation_energy_eV": 0.04}}, {"form": "in place of Al, 2.2 Å from the plane", "such_places_per_nm2": 1.21, "r²SCAN": {"site_without_the_guest": {"neighbours": "4 Cu at a mean 2.49 Å and 8 Al at a mean 2.92 Å", "Voronoi_volume_A3": 14.8}, "guest_to_neighbours_A": {"Cu": [2.4, 2.41, 2.48, 2.62], "Al": [2.64, 2.65, 2.71, 2.74, 2.78, 3.12, 3.24]}, "guest_Voronoi_volume_A3": 14.3, "largest_move_of_the_host_A": 0.12, "guest_Bader_charge_e": -0.99, "segregation_energy_eV": 0.05}}, {"form": "in place of Al, 1.0 Å from the plane (the roomiest site)", "such_places_per_nm2": 1.21, "r²SCAN": {"site_without_the_guest": {"neighbours": "3 Cu at a mean 2.65 Å and 9 Al at a mean 3.03 Å", "Voronoi_volume_A3": 17.6}, "guest_to_neighbours_A": {"Cu": [2.41, 2.52, 2.58], "Al": [2.58, 2.68, 2.84, 2.91, 2.95, 3.09]}, "guest_Voronoi_volume_A3": 17.0, "largest_move_of_the_host_A": 0.19, "guest_Bader_charge_e": -0.76, "segregation_energy_eV": 0.18}}, {"form": "in place of Al, 0.7 Å from the plane (the tightest site)", "such_places_per_nm2": 1.21, "r²SCAN": {"site_without_the_guest": {"neighbours": "6 Cu at a mean 2.57 Å and 6 Al at a mean 2.82 Å", "Voronoi_volume_A3": 13.7}, "guest_to_neighbours_A": {"Cu": [2.42, 2.45, 2.46, 2.53, 2.61, 2.74], "Al": [2.61, 2.65, 2.72, 2.82, 3.0, 3.16]}, "guest_Voronoi_volume_A3": 13.2, "largest_move_of_the_host_A": 0.09, "segregation_energy_eV": 0.21}}], "lowest_form": {"segregation_energy_eV": {"r²SCAN": -0.07, "PBEsol": -0.03, "RPBE": -0.03}, "agreement": "In r²SCAN the boundary binds the guest. In PBEsol and RPBE the value is within 0.05 eV of zero. They span 0.04 eV, or 57% of the largest."}, "cohesion": {"method": "The cell is parted at the weakest cut that was found for the clean boundary (others may be as weak) by 13 Å of vacuum, with a dipole correction, and relaxed. The change in the work of separation is the guest's energy on the faces less that in its lowest form at the boundary (Rice and Wang's measure), so a positive one strengthens it and a negative one embrittles it. This is ideal brittle parting, with no plasticity, and it matters only as far as the guest gathers there. r²SCAN relaxed 8 of the potential's forms on the faces.", "lab_check": "Too few measurements could be compared to pass or fail our changes to cohesion in conducting compounds. r²SCAN had the right sign for 0 of 2 guests that mechanical tests find to strengthen NiAl's boundaries, or for 2 of 2 with the guest left where the cut finds it. No other compound was checked.", "doubts": ["Some of these results are doubtful; see the notes after them."], "with_the_guest_in_its_lowest_form_on_or_just_under_either_face": {"form": "in place of Al, in the outermost plane of a face that ends in Al", "r²SCAN": {"site_without_the_guest": {"neighbours": "3 Cu at a mean 2.51 Å and 3 Al at a mean 2.72 Å"}, "guest_to_neighbours_A": {"Cu": [2.32, 2.54, 2.55], "Al": [2.51, 2.52, 2.84]}, "largest_move_of_the_host_A": 0.07, "guest_Bader_charge_e": -1.11, "change_in_work_function_eV": 0.14, "segregation_energy_eV": -0.82}, "change_in_work_of_separation_eV_per_guest": {"r²SCAN": -0.75, "PBEsol": -0.6, "RPBE": -0.67}, "at_this_coverage": {"r²SCAN": {"J_m2": -0.15, "percent_of_the_clean_work": -6.4}}, "agreement": "The methods agree on the sign. In r²SCAN, PBEsol and RPBE it lowers the work of separation of the boundary. They span 0.15 eV, or 20% of the largest."}, "with_the_guest_left_where_that_cut_finds_it": {"form": "0.4 Å beyond the outermost plane of a face that ends in Al, with one Al site left empty on the other face", "r²SCAN": {"site_without_the_guest": {"neighbours": "2 Cu at a mean 2.59 Å and 4 Al at a mean 2.84 Å"}, "guest_to_neighbours_A": {"Cu": [2.42], "Al": [2.56, 2.57, 2.63, 3.02]}, "largest_move_of_the_host_A": 1.1, "guest_Bader_charge_e": -1.13, "change_in_work_function_eV": 0.22, "segregation_energy_eV": -0.4}, "change_in_work_of_separation_eV_per_guest": {"r²SCAN": -0.32, "PBEsol": -0.16, "RPBE": -0.31}, "at_this_coverage": {"r²SCAN": {"J_m2": -0.06, "percent_of_the_clean_work": -2.7}}, "agreement": "The methods agree on the sign. In r²SCAN, PBEsol and RPBE it lowers the work of this parting, which isn't the easiest. They span 0.16 eV, or 50% of the largest."}, "notes_on_the_results": {"doubts": ["So its faces are metastable, and the value of a guest that disturbs them is unsure by up to about 0.7 eV."]}}, "structure": {"about": "The lowest form at the boundary, relaxed in r²SCAN, in Å, from the guest outwards. The boundary is normal to z.", "cell": [[8.487, 4.875, 0.0], [0.0, 9.75, 0.0], [0.0, 0.0, 24.134]], "atoms": "Si 0.00 0.00 0.00; Cu -2.32 0.13 0.38; Cu 0.84 -1.41 1.74; Cu -1.34 -1.42 -1.50; Al 0.84 2.32 -0.66; Al 0.83 -0.22 -2.44; Al 1.52 1.12 2.09; Al 0.77 -2.70 -0.90; Al -1.34 2.22 1.41; Al -2.14 0.97 -1.94; Al 2.98 -0.41 0.53; Al -1.40 -0.21 2.76; Al -1.36 -2.60 1.23; Cu 2.93 -1.59 -1.63; Cu -1.36 3.36 -1.59; Cu 0.75 3.45 1.87; Cu -1.29 -0.34 -3.80; Cu 2.83 -2.85 0.56; Cu 0.74 -0.26 4.02; Al -3.52 -2.10 -0.36; Al 3.70 0.86 -1.76; Cu -3.53 -1.39 1.96; Al -3.42 2.65 -0.35; Al -0.51 2.14 -3.80; Al 1.29 -3.84 2.10; Al -0.07 2.21 4.07; Al 2.84 -1.51 3.34; Cu 2.91 3.25 -1.62; Al -4.07 1.04 2.11; Al -1.98 -3.82 -1.90; Al -0.48 -2.71 -3.83; Cu 2.95 -0.38 -3.76; Al 2.15 2.09 -3.76; Al -0.07 -2.64 4.09; Al -3.42 -1.60 -3.12; Al -0.34 -4.97 0.13; Al 2.81 4.20 0.62; Al 2.17 -2.79 -3.75; Al 0.80 4.61 -2.40; Al 0.82 -0.42 -5.23; Cu -2.86 -4.61 0.20; Cu -3.54 -0.23 4.15; Al -2.75 2.25 4.15; Al 2.84 3.41 3.40; Al -2.73 -2.62 4.15; Al 2.83 1.04 4.77; Al -3.42 0.92 -4.47; Al -1.40 -0.32 5.54; Al -1.44 -4.98 2.73; Al -4.23 -3.73 2.17; Cu -1.30 0.86 -5.90; Cu 0.70 4.62 4.09; Cu 0.71 0.93 6.14; Al -2.08 -1.58 -5.88; Al 1.47 -1.50 6.16; Cu 2.93 4.51 -3.75; Cu -1.29 -5.21 -3.79; Cu 2.94 0.83 -5.84; Al -3.42 -3.94 -4.44; Al 3.54 5.69 -1.65; Al 0.81 4.46 -5.21; Al 0.80 2.12 -6.53; Al -2.06 3.29 -5.89; Al 3.71 -1.61 -5.85; Al 0.82 -2.77 -6.53; Al 1.48 3.37 6.18; Cu -3.54 0.96 6.22; Cu -1.31 -4.02 -5.89; Al -1.40 2.22 6.83; Cu 0.71 -3.94 6.18; Cu -3.53 -6.27 1.96; Cu -3.54 -5.10 4.13; Al -1.40 -2.66 6.85; Al 4.18 -1.47 6.22; Al 3.71 3.27 -5.84; Al -1.42 -5.19 5.54; Al -3.42 -6.50 -3.14; Al -0.53 -0.41 -7.98; Al -3.43 0.75 -7.29; Al 2.83 5.95 4.77; Cu -3.54 -3.90 6.22; Al 2.82 0.87 7.60; Al 2.15 -0.45 -7.92; Al 4.18 3.41 6.22; Al -0.08 -0.36 8.24; Cu -1.33 2.05 -8.01; Cu -1.29 -2.81 -7.95; Cu 0.71 2.13 8.26; Cu 2.94 5.70 -5.84; Cu 2.93 2.04 -7.92; Cu 0.71 -2.74 8.26; Al -2.75 -0.30 8.30; Cu 2.94 -2.86 -7.93; Al -3.43 -4.12 -7.28; Al -0.53 4.44 -7.97; Cu -3.53 2.17 8.30; Al 2.13 4.43 -7.92; Al -0.10 4.51 8.24; Cu -3.53 -2.72 8.32; Al -3.44 -1.61 -8.67; Al 2.83 -1.46 8.93; Al 0.79 2.00 -9.34; Al 0.84 -2.98 -9.36; Al -1.40 1.96 9.62; Al 2.83 5.75 7.62; Al 2.83 3.40 8.94; Al -1.39 -2.80 9.65; Al -2.76 -5.16 8.31; Al -2.10 0.69 -9.96; Al 1.46 0.80 10.17; Cu -1.34 -1.64 -10.19; Al 3.54 0.76 -9.92; Cu 0.78 -1.60 10.49; Cu 2.94 -1.67 -10.11; Al 0.75 -0.43 -10.70; Cu -1.45 3.26 -10.21; Al -1.96 -4.08 -9.90; Cu 2.94 3.20 -10.10; Cu 0.78 3.24 10.53; Cu -3.51 -1.47 10.43; Al -4.24 0.95 10.33; Al -3.46 -6.44 -8.66; Al -1.43 -0.49 11.34; Al 1.43 5.64 10.16; Al 0.72 4.37 -10.89; Al -4.18 -3.89 10.42; Al 3.64 5.54 -9.90; Cu 1.91 1.64 -11.72; Al 2.84 -0.88 11.71; Al -0.52 1.87 -11.97; Al -3.41 -2.38 -11.45; Al -3.52 2.23 -11.52; Al -1.35 -5.25 11.06; Al -0.32 -3.00 -11.95; Cu 2.19 -3.33 -11.82; Al 2.94 3.94 11.70; Cu -3.50 -6.37 10.44; Cu -3.39 -5.07 -11.54"}, "run_times": ["relaxations with the learned potential PET-MAD, which propose the guest's sites, 3 runs (96 to 138 atoms): 100 to 342 s each on 16 vCPUs (AMD EPYC).", "r²SCAN relaxation, 36 runs (96 to 138 atoms): 78 to 1,256 s each on 8 vCPUs (AMD EPYC, Intel Xeon).", "r²SCAN single point, with a search for lower electronic states, in the DFT code, 2 runs (96 atoms): 360 to 375 s each on 8 vCPUs (AMD EPYC).", "PBEsol stresses of the perfect crystal, for its lattice, in the DFT code (6 atoms): 51 s on 16 vCPUs (AMD EPYC).", "PBEsol single point, with a search for lower electronic states, in the DFT code, 2 runs (96 atoms): 138 to 158 s each on 8 vCPUs (AMD EPYC).", "RPBE stresses of the perfect crystal, for its lattice, in the DFT code (6 atoms): 49 s on 16 vCPUs (AMD EPYC).", "RPBE single point, with a search for lower electronic states, in the DFT code, 2 runs (96 atoms): 108 to 138 s each on 8 vCPUs (AMD EPYC).", "r²SCAN single point, with a search for lower electronic states, in the DFT code, 2 runs (138 atoms): 32 to 45 s each on one H100.", "r²SCAN single point, with a search for lower electronic states, in the DFT code, 8 runs (138 atoms): 250 to 414 s each on 16 vCPUs (AMD EPYC, Intel Xeon).", "PBEsol single point, with a search for lower electronic states, in the DFT code (138 atoms): 160 s on 16 vCPUs (AMD EPYC).", "PBEsol single point, with a search for lower electronic states, in the DFT code, 2 runs (138 atoms): 16 to 23 s each on one H100.", "RPBE single point, with a search for lower electronic states, in the DFT code (138 atoms): 131 s on 16 vCPUs (AMD EPYC).", "RPBE single point, with a search for lower electronic states, in the DFT code, 2 runs (138 atoms): 16 to 17 s each on one H200.", "r²SCAN single point, with a search for lower electronic states, in the DFT code, 2 runs (138 atoms): 38 to 51 s each on one H200.", "PBEsol single point, with a search for lower electronic states, in the DFT code, 2 runs (138 atoms): 18 to 28 s each on one H200.", "RPBE single point, with a search for lower electronic states, in the DFT code, 2 runs (138 atoms): 23 to 30 s each on one H100."]}